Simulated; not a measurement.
{"formula": "La5Ir2Ag", "space_group": "I4/mcm", "property": "Mössbauer parameters", "of": {"nucleus": "193Ir"}, "method": {"name": "r²SCAN", "program": "dft", "known_error": "These runs use the DFT code's usual PAW data, as the ground state did."}, "notes": ["The hyperfine field rests on the calculated magnetic order, leaves out its orbital and dipolar parts, which can be as large, and isn't given as a value. It has hardly been tested at this nucleus, and may be several times off.", "Spin–orbit coupling is left out, which can move the gradients at and beside Ir. In our tests it moved some heavy elements' by next to nothing, and Bi's in Bi₂Se₃ by over half.", "The gradients are those of the magnetic state, whose order, uneven filling of the orbitals or slight distortion can give a site a gradient or an asymmetry that the structure's symmetry forbids.", "Where the asymmetry is near 1, the signs and Vzz's axis say little."], "caution": "The crystal's structure or ground state is in some doubt; see the notes after the results.", "structure": {"cell": {"a": 8.052, "c": 14.28}, "sites": [["La", "4c", 0, 0, 0], ["La", "16l", 0.1607, 0.6607, 0.1312], ["Ir", "8h", 0.3607, 0.8607, 0], ["Ag", "4a", 0, 0, 0.25]], "relaxed_in": "r²SCAN", "starting_structure": "a calculated one from the Alexandria database"}, "values": {"sites": {"Ir": {"isomer_shift_mm_per_s": 2.67, "quadrupole_splitting_mm_per_s": 1.16, "Vzz_1e21_V_per_m2": 6.52, "asymmetry": 0.98, "contact_hyperfine_field_T": null}}}, "ground_state": {"method": "r²SCAN", "program": "dft", "energy_above_hull_meV_per_atom": 14, "magnetic_order": "ferromagnetic"}, "notes_on_the_results": {"notes": ["The parameters are for atoms at rest. Velocities are for the γ ray of 73 keV. The splitting has the sign of eQVzz, for the ground level's tabulated quadrupole moment Q of +751 mb (Stone, IAEA, INDC(NDS)-0833, 2021).", "At Ir the asymmetry is so near 1 that the quadrupole splitting and Vzz have no sign.", "At Ir the calculation gives a contact hyperfine field of −1.8 T, counted as positive along the crystal's net spin moment.", "By Löwdin's projections in the DFT code, Ir's d orbitals hold 8.04 electrons, and dxy + dx²−y² − (dxz + dyz)/2 − dz² is +0.04, with z along the axis of Vzz. These counts move charge from anions to cations, so they compare only between sites with like neighbours, and to about 0.03 electron. A positive imbalance makes Vzz more positive, but uneven p orbitals, which aren't counted, often outweigh it.", "The isomer shift is against Ir metal, from the density at the nucleus by a straight line that is fitted to the measured shifts of 7 sites. So few sites make the known error itself unsure, and five of them are complex ions, which we calculated in salts of our own choice.", "The remaining notes are on the crystal's structure and ground state.", "DFT often gives a metal weak moments that the real one lacks, so this one's may not be real."]}, "run_times": {"this_property": ["r²SCAN single point with electric field gradients (16 atoms, 432 k-points, spin-polarised): 4.2 min on 16 vCPUs (Intel Xeon).", "r²SCAN single point with electric field gradients on a coarser k-mesh as a check (16 atoms, 200 k-points, spin-polarised): 7.1 min on 4 vCPUs (Intel Xeon).", "r²SCAN single point (16 atoms, 200 k-points, spin-polarised): 53 s on 16 vCPUs (AMD EPYC).", "Together these used 1.8 vCPU-hours."]}}